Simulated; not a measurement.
{"formula": "Au3In2Ga", "space_group": "C2/c", "property": "electric field gradients and quadrupole couplings", "method": {"name": "r²SCAN", "program": "dft", "known_error": "These runs use's own PAW data, which differ from the ground state's."}, "notes": ["The gradients are for atoms at rest. Vzz is the tensor's principal value of largest size. A coupling is the size of eQVzz/h, for the isotope's tabulated quadrupole moment Q (Stone, IAEA, INDC(NDS)-0833, 2021). A site's number counts its element's sites in the structure's order.", "Spin–orbit coupling is left out, which can move the gradients at and beside Au and In. In our tests it moved some heavy elements' by next to nothing, and Bi's in Bi₂Se₃ by over half."], "caution": "Some of these results are doubtful; see the notes after them.", "structure": {"cell": {"a": 6.557, "b": 12.377, "c": 6.763, "beta": 113.18}, "sites": [["Au", "4c", 0.25, 0.25, 0], ["Au", "8f", 0.1869, 0.0776, 0.4596], ["In", "4e", 0, 0.283, 0.25], ["In", "4e", 0, 0.5696, 0.25], ["Ga", "4e", 0, 0.8972, 0.25]], "relaxed_in": "r²SCAN", "starting_structure": "a calculated one from the Alexandria database"}, "values": {"sites": {"Au1": {"Vzz_1e21_V_per_m2": -11.1, "asymmetry": 0.38, "Vzz_axis": "at 22° to its shortest bond (to Ga)", "isotope": "197Au", "quadrupole_coupling_size_MHz": 146, "highest_NQR_line_MHz": 74.9}, "Au2": {"Vzz_1e21_V_per_m2": -11.1, "asymmetry": 0.48, "Vzz_axis": "at 41° to its shortest bond (to Ga)", "isotope": "197Au", "quadrupole_coupling_size_MHz": 146, "highest_NQR_line_MHz": 75.9}, "In1": {"Vzz_1e21_V_per_m2": null}, "In2": {"Vzz_1e21_V_per_m2": 2.74, "asymmetry": 0.49, "isotope": "115In", "quadrupole_coupling_size_MHz": 51.2, "highest_NQR_line_MHz": 8.37}, "Ga": {"Vzz_1e21_V_per_m2": 4.9, "asymmetry": 0.88, "isotope": "69Ga", "quadrupole_coupling_size_MHz": 20.3, "highest_NQR_line_MHz": 11.3}}}, "ground_state": {"method": "r²SCAN", "program": "dft", "energy_above_hull_meV_per_atom": 60, "magnetic_order": "none"}, "notes_on_the_results": {"notes": ["In 10²¹ V/m², Vzz comes out as −0.96 (asymmetry 0.63) at In1. That isn't given as a value, since it changes much with the k-points.", "At Au1, a coarser mesh of k-points changes the gradient by 7%.", "By Löwdin's projections in the DFT code, Au1's d orbitals hold 9.62 electrons, and dxy + dx²−y² − (dxz + dyz)/2 − dz² is +0.06, with z along the axis of Vzz; Au2's d orbitals hold 9.64 electrons, and dxy + dx²−y² − (dxz + dyz)/2 − dz² is +0.01, with z along the axis of Vzz. These counts move charge from anions to cations, so they compare only between sites with like neighbours, and to about 0.03 electron. A positive imbalance makes Vzz more positive, but uneven p orbitals, which aren't counted, often outweigh it.", "The gradient at Au1 and Au2 is less sure than the known error says. Those of linear gold(I) were 11 to 38% too small, and those of square-planar gold(III) up to 1.9 mm/s off, most of all where the measured one is near zero.", "At In2 and Ga, a coarser mesh of k-points may change the gradient by up to a quarter, or by 0.04 × 10²¹ V/m² where it is small.", "Where the asymmetry is near 1, Vzz's sign and axis say little.", "The remaining notes are on the crystal's structure and ground state.", "Another structure of this formula, one from Alexandria in space group Cmcm, lies 50 meV per atom below the crystal."]}, "run_times": {"this_property": ["r²SCAN single point with electric field gradients (12 atoms, 900 k-points): 46 s on 16 vCPUs (Intel Xeon).", "r²SCAN single point with electric field gradients on a coarser k-mesh as a check (12 atoms, 360 k-points): 2.4 min on 4 vCPUs (Intel Xeon).", "r²SCAN single point (12 atoms, 360 k-points): 31 s on 16 vCPUs (Intel Xeon).", "Together these used 30 vCPU-minutes."]}}